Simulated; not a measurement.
{"formula": "YIn3Te6", "space_group": "P2_1/m", "property": "electric field gradients and quadrupole couplings", "method": {"name": "r²SCAN+rVV10", "program": "dft", "known_error": "In our tests on 74 crystals, 83 quadrupole couplings of various elements lay typically 10% from the measured ones, and within 25% four times in five, though small ones can be far off."}, "notes": ["The gradients are for atoms at rest. Vzz is the tensor's principal value of largest size. A coupling is the size of eQVzz/h, for the isotope's tabulated quadrupole moment Q (Stone, IAEA, INDC(NDS)-0833, 2021). A site's number counts its element's sites in the structure's order.", "Spin–orbit coupling is left out, which can move the gradients at and beside In and Te. In our tests it moved some heavy elements' by next to nothing, and Bi's in Bi₂Se₃ by over half."], "caution": "The crystal's structure or ground state is in some doubt; see the notes after the results.", "structure": {"cell": {"a": 12.147, "b": 4.324, "c": 12.689, "beta": 111.62}, "sites": [["Y", "2e", 0.2038, 0.25, 0.0481], ["In", "2e", 0.3356, 0.25, 0.4386], ["In", "2e", 0.5977, 0.25, 0.1699], ["In", "2e", 0.9726, 0.25, 0.704], ["Te", "2e", 0.1072, 0.25, 0.459], ["Te", "2e", 0.2325, 0.25, 0.799], ["Te", "2e", 0.5616, 0.25, 0.3943], ["Te", "2e", 0.593, 0.25, 0.9325], ["Te", "2e", 0.7579, 0.25, 0.7503], ["Te", "2e", 0.9675, 0.25, 0.1002]], "relaxed_in": "r²SCAN+rVV10", "starting_structure": "a calculated one from the Alexandria database"}, "values": {"sites": {"Y": {"Vzz_1e21_V_per_m2": 2.3, "asymmetry": 0.57}, "In1": {"Vzz_1e21_V_per_m2": -6.49, "asymmetry": 0.33, "Vzz_axis": "along a (towards a neighbouring Te)", "isotope": "115In", "quadrupole_coupling_size_MHz": 121, "highest_NQR_line_MHz": 20.0}, "In2": {"Vzz_1e21_V_per_m2": -2.25, "asymmetry": 0.52, "Vzz_axis": "along b", "isotope": "115In", "quadrupole_coupling_size_MHz": 42.0, "highest_NQR_line_MHz": 6.84}, "In3": {"Vzz_1e21_V_per_m2": 2.59, "asymmetry": 0.58, "Vzz_axis": "at 82° to its shortest bond (to Te)", "isotope": "115In", "quadrupole_coupling_size_MHz": 48.3, "highest_NQR_line_MHz": 7.83}, "Te1": {"Vzz_1e21_V_per_m2": -18.0, "asymmetry": 0.65}, "Te2": {"Vzz_1e21_V_per_m2": -25.2, "asymmetry": 0.5}, "Te3": {"Vzz_1e21_V_per_m2": 14.1, "asymmetry": 0.15}, "Te4": {"Vzz_1e21_V_per_m2": 8.44, "asymmetry": 0.71}, "Te5": {"Vzz_1e21_V_per_m2": 7.81, "asymmetry": 0.21}, "Te6": {"Vzz_1e21_V_per_m2": -5.91, "asymmetry": 0.69}}}, "ground_state": {"method": "r²SCAN+rVV10", "program": "dft", "energy_above_hull_meV_per_atom": 80, "magnetic_order": "none"}, "notes_on_the_results": {"notes": ["By Löwdin's projections, In1's p orbital along the axis of Vzz holds 0.61 electrons, and the two across it 0.57 each on average; In2's p orbital along the axis of Vzz holds 0.58 electrons, and the two across it 0.58 each on average; In3's p orbital along the axis of Vzz holds 0.58 electrons, and the two across it 0.59 each on average. These counts move charge from anions to cations, so they compare only between sites with like neighbours, and to about 0.03 electron. In our tests an imbalance of under 0.2 electron followed the gradient poorly.", "The remaining notes are on the crystal's structure and ground state.", "The ground state's band edges weren't searched for again with spin–orbit coupling, so its gap with that may be too wide.", "In r²SCAN+rVV10, a gap as narrow as this crystal's is often half the real one, or less."]}, "run_times": {"this_property": ["r²SCAN+rVV10 single point with electric field gradients (20 atoms, 70 k-points): 20 s on 16 vCPUs (AMD EPYC).", "r²SCAN+rVV10 single point (20 atoms, 70 k-points): 20 s on 16 vCPUs (AMD EPYC).", "Together these used 11 vCPU-minutes."]}}